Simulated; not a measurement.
{"formula": "Cs4LiPu3O12", "space_group": "Fmm2", "property": "magnetic ground state among collinear orders", "method": {"name": "r²SCAN", "program": "dft", "known_error": "On compounds of Ce, Yb and the actinides in our tests, it told rightly whether a magnet has a net moment or is an antiferromagnet in 29 of 41, and gave moments to 30 of 43 that have no magnetic order."}, "notes": ["The moments are spins alone, and a site's is that within a sphere whose radius is about 0.4 of its atom's shortest bond.", "A label such as Pu1 counts that element's sites, in the structure's order.", "The values with spin–orbit coupling rest on a further run, with no atom moved and the spins started along c. All the others leave it out. A small change in an actinide's spin doesn't show that the coupling matters little.", "A partly filled 5f shell has several states in r²SCAN, and a calculation can end in one that is up to 0.1 eV per atom above the lowest, with another gap and another ranking of the magnetic orders. An order of the 5f electrons can distort a crystal far more here than it really does: in our tests it strained a cubic one by 3.5%.", "The moments on plutonium are the spins alone, without the orbital moment, which opposes the spin and is usually as large or larger. The real moments on plutonium, and their order, may be quite different, or they may vanish.", "r²SCAN puts the filled 5f levels of plutonium too high and the empty ones too low, so the real gap may be much wider than r²SCAN's, as it was by 1.5 to 2 eV in our tests of three dioxides.", "The ground state's band edges weren't searched for again with spin–orbit coupling, so its gap with that may be too wide. The ground state's two gaps alone don't show whether spin–orbit coupling has inverted the bands.", "With spin–orbit coupling a gap in r²SCAN is usually too narrow, unless the bands are inverted, so it needn't be nearer the real one than the gap without."], "caution": "Some of these results are doubtful; see the notes after them.", "values": {"magnetic_order": "antiferromagnetic", "kind_of_order_is_decided_in_this_method": false, "net_moment_μB_per_formula_unit": 0.0, "site_moments_μB": {"Pu1": [2.45, -2.45], "Pu2": [1.07, -1.07], "O1": [0.08, -0.08], "O2": [0.06, -0.06], "O4": [0.09, -0.09], "O6": [0.14, -0.14], "O3": [0.05, -0.05], "O5": [0.06, -0.06]}, "with_spin_orbit": {"sizes_of_spin_moments_μB": {"Pu": {"from": 0.99, "to": 2.28}}}, "without_it_on_the_same_k_points": {"sizes_of_spin_moments_μB": {"Pu": {"from": 1.07, "to": 2.45}}}, "list_of_orders": [{"order": "parallel spins", "energy_meV_per_magnetic_atom": 0}, {"order": "the ground state's order (spins opposed in 1/3 of the Pu–Pu pairs at 4.39 Å and half at 6.21 Å)", "energy_meV_per_magnetic_atom": 3.2}, {"order": "parallel spins with other moments on Pu", "energy_meV_per_magnetic_atom": 16.1}, {"order": "spins opposed in 1/3 of the Pu–Pu pairs at 4.39 Å and 2/3 at 6.21 Å", "energy_meV_per_magnetic_atom": 22}, {"order": "spins opposed in all of the Pu–Pu pairs at 4.39 Å and none at 6.21 Å", "energy_meV_per_magnetic_atom": 40}]}, "structure": {"cell": {"a": 8.787, "b": 12.532, "c": 12.663}, "sites": [["Cs", "8b", 0.25, 0.25, 0], ["Cs", "8d", 0.2364, 0, 0.2355], ["Li", "4a", 0, 0, 0.9299], ["Pu", "4a", 0, 0, 0.4916], ["Pu", "8c", 0, 0.2434, 0.7506], ["O", "8b", 0.25, 0.25, 0.2504], ["O", "8c", 0, 0.1307, 0.6357], ["O", "8c", 0, 0.1353, 0.855], ["O", "8c", 0, 0.1405, 0.3632], ["O", "8c", 0, 0.1533, 0.1477], ["O", "8d", 0.2085, 0, 0.4899]], "relaxed_in": "r²SCAN", "starting_structure": "a calculated one from the Alexandria database"}, "ground_state": {"method": "r²SCAN", "program": "dft", "energy_above_hull_meV_per_atom": 35}, "notes_on_the_results": {"notes": ["By their coarse meshes of k-points, the list's energies can be several meV off.", "The crystal's relaxation began in space group Im-3m with 20 atoms in the primitive cell, and didn't keep that symmetry.", "The magnetic order is undecided, since a start with parallel spins from this structure ends lower. The values are for the lowest order that the search found. Spins are parallel out to 4.43 Å, and opposed in all of the Pu1–Pu2 pairs at 4.48 Å and in none of the Pu2–Pu2 pairs at 6.10 Å. The spins form (001) layers 3.0 to 3.3 Å apart, two up and two down. In the usual cubic axes of the undistorted crystal, they are (110) layers. The pairs that O bridges at over 140° are Pu–O–Pu at 4.40 Å (180°) and 4.43 Å (178°), all parallel.", "This is the lowest state, but for one that is told of below, found from 15 collinear starts. The list's distances and energies, per Pu, are from rougher runs with fewer k-points, on the structure to which parallel spins first relaxed. With the two compared states relaxed and with the full k-points, this state lies 138 meV per Pu below parallel spins. The list leaves out the state without moments, which lies at +598. In the list, the states at 0, +16.1, +22 and +40 are metals.", "This order ends lower than in the list, after a relaxation that strains the crystal by up to 1.9% and shifts atoms by up to 0.80 Å.", "A start with parallel spins that is relaxed from this order's structure ends 2.4 meV per Pu below it, whether or not its spins stayed parallel, which leaves the order in doubt. So the larger difference holds a change of structure, and isn't only a coupling of the spins.", "The starting structure's symmetry leaves electrons in a partly filled degenerate level, which this order's lower symmetry splits. Parallel spins weren't found with it split alike, so the difference between the two isn't a coupling of spins alone.", "Spin–orbit coupling, which the search of orders leaves out, splits an f shell's levels by itself, so the real crystal may gain nothing by distorting."]}}